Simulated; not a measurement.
{"series": "N2H4* + F* → NH2NH* + HF*, on the clean faces of conductors", "what_changes": "the face", "about": "These values are gathered from the members' own records, and the series may have further members that aren't given here. A pair of members is compared in the methods that have both. The methods disagree on it if two put it in opposite orders, each by more than any stated margin, and it's otherwise too close to tell if one is within that margin. Signs are counted likewise. A percentage is null where the mean size is within the margin. Agreement between methods doesn't show that they're right.", "quantities": [{"quantity": "the barrier, as the rise from the reactants to the highest of them, the top and the products, in eV"}, {"quantity": "the reaction's energy, in eV", "methods_and_checks": ["Plane-wave PAW DFT. rev-vdW-DF2 made the structures and vibrations, from starts that learned potentials proposed, and r²SCAN+rVV10, optB88-vdW and RPBE are single points on those structures. optB88-vdW is close kin to rev-vdW-DF2, so their agreement shows little, and RPBE has no dispersion, so it binds large fragments too weakly. A star marks what is adsorbed. Each fragment is alone in its cell on a clean face, where a film that grows is crowded and rough. Energies are electronic, with no zero-point energy unless they say so. Against 9 binding energies of H, O and small molecules on Ru, Rh and Ir, derived from measurements, the mean absolute error was 0.33 eV (29% of the mean size) in rev-vdW-DF2, 0.49 (43%) in r²SCAN+rVV10, 0.33 (29%) in optB88-vdW and 0.29 (25%) in RPBE. In rev-vdW-DF2, all of them were too strong. RPBE's error is mostly that of NH₃ and two alkanes, which it binds too weakly or not at all. In rev-vdW-DF2, 7 differences between them of over 0.2 eV (0.61 on average) were 25% off, and 100% had the right sign. So rev-vdW-DF2 missed our pass mark (0.2 eV and 25%, with differences under 50% off and 85% right in sign). Trends between faces are barely tested. No measured case had a halogen, a precursor or a large ligand, or was on Mo or a compound."], "members": [{"member": "Ir(100)", "rev-vdW-DF2": 0.08, "r²SCAN+rVV10": 0.23, "optB88-vdW": 0.11, "RPBE": -0.1}, {"member": "Ir(111)", "rev-vdW-DF2": -0.25, "r²SCAN+rVV10": -0.16, "optB88-vdW": -0.2, "RPBE": -0.39}, {"member": "Ir(211)", "rev-vdW-DF2": 0.32, "r²SCAN+rVV10": 0.41, "optB88-vdW": 0.37, "RPBE": 0.34}, {"member": "Mo(110)", "rev-vdW-DF2": 0.43, "r²SCAN+rVV10": 0.54, "optB88-vdW": 0.49, "RPBE": 0.34}, {"member": "Mo(111)", "rev-vdW-DF2": 0.36, "r²SCAN+rVV10": 0.31, "optB88-vdW": 0.43, "RPBE": 0.49}, {"member": "Mo(321)", "rev-vdW-DF2": 0.99, "r²SCAN+rVV10": 1.12, "optB88-vdW": 1.05, "RPBE": 1.06}, {"member": "Pt(111)", "rev-vdW-DF2": -0.52, "r²SCAN+rVV10": -0.56, "optB88-vdW": -0.42, "RPBE": -0.37}, {"member": "Rh(111)", "rev-vdW-DF2": -0.19, "r²SCAN+rVV10": -0.04, "optB88-vdW": -0.15, "RPBE": -0.42}, {"member": "Ru(0001)", "rev-vdW-DF2": 0.05, "r²SCAN+rVV10": 0.14, "optB88-vdW": 0.1, "RPBE": -0.04}, {"member": "W(110)", "rev-vdW-DF2": 0.28, "r²SCAN+rVV10": 0.33, "optB88-vdW": 0.34, "RPBE": 0.22}, {"member": "β-Mo₂N(001)", "rev-vdW-DF2": 0.77, "r²SCAN+rVV10": 0.85, "optB88-vdW": 0.82, "RPBE": 0.87}]}]}